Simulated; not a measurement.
{"formula": "SrPtIrO6", "space_group": "P312", "property": "lattice thermal conductivity", "of": {"temperature_K": 300}, "method": {"name": "the phonons' Boltzmann equation with three-phonon, four-phonon and isotope scattering but none by spins, and wave-like tunnelling between branches, on forces from r²SCAN", "program": "The DFT code, phono3py 4.13 and FourPhonon 1.3, with our own scripts for the force constants", "known_error": "In our test of r²SCAN near 300 K on 44 crystals that are bonded in three dimensions, it lay typically 13% above single crystals' measured values and 50% above polycrystals', and one in ten was off by a factor of 2. None of those was a metal or a magnet, or held hydrogen."}, "notes": ["The crystal is taken as perfectly ordered, and any mixing of its elements on one kind of site, as in a solid solution, would usually lower the conductivity, and greatly if their masses differ widely.", "The conductivity is a mean over directions, for the perfect lattice as it is at 0 K, whether or not that survives to this temperature.", "The force constants were fitted to the forces in 72 randomly displaced supercells, with Born charges found by perturbation theory with PBEsol+U, on the crystal as relaxed in that, with a U of 2.5 eV on Ir.", "The forces are those of the antiferromagnetic state that was calculated, at 0 K. Heat that the spins carry is left out, and so is their scattering of phonons. That scattering would lower the lattice's part, above all where the spins are disordered. In our test at 300 K, MnF₂, MnO and MnTe, and NiO and Fe₂O₃ with a U, came out at 0.7 to 1.4 times their measured conductivities, but Cr₂O₃ at 3.4 times.", "The strongest bonds set the cubic forces' share, which says little of a loosely held atom.", "The carriers' medians are weighted by the heat that each mode carries, and that of the free path needn't be the product of the other two. These medians follow whichever modes still carry the heat, so more scattering can raise them.", "The carriers' speed along a direction is only its part that way, and the figures that name no direction are of the mean.", "Branches are counted from the lowest at each wavevector.", "The phonons' mesh has 1,089 wavevectors, and a listed mode's share of the heat is that of all its equivalent wavevectors together. The modes nearest Γ also stand for the longer waves that the mesh misses, so their shares, and those of the lowest frequencies, depend on the mesh.", "Tunnelling between branches is in the conductivity, and is left out of the shares of the heat and of the medians.", "The grains' walls are taken to scatter every phonon. The values by axis within one grain include tunnelling.", "The heat capacity and the diffusivity too are the vibrations' alone.", "Wavevectors q are in the reciprocal axes of the conventional cell.", "The values leave out spin–orbit coupling.", "The remaining notes are on the crystal's structure and ground state.", "The magnetic orders were compared without spin–orbit coupling, which is strong on Ir, and can change which is lowest.", "r²SCAN can choose the wrong magnetic order, or give one to a crystal that really has none."], "caution": "The crystal's structure or ground state is in some doubt; see the notes after the results.", "values": {"conductivity_W_per_m_K": 8.3, "conductivity_by_axis_W_per_m_K": {"a": 11, "b": 11, "c": 3.5}, "isotopically_pure_conductivity_W_per_m_K": 8.3, "conductivity_in_100_nm_grains_W_per_m_K": 5.7, "conductivity_by_axis_within_one_100_nm_grain_W_per_m_K": {"a": 7.3, "b": 7.3, "c": 2.4}, "frequency_below_which_heat_is_carried_in_100_nm_grains_cm-1": {"50%": 74, "90%": 193}, "percent_of_heat_by_the_lowest_three_branches_in_100_nm_grains": 73, "lattice_thermal_diffusivity_mm2_per_s": 3.7, "isochoric_heat_capacity_MJ_per_m3_K": 2.22, "heat_carriers": {"median_free_path_nm": 31, "median_speed_km_per_s": 2.3, "median_lifetime_ps": 14, "percent_of_heat_capacity_that_carries_half_the_heat": 2.8}, "heat_carriers_along_the_best_direction": {"median_speed_km_per_s": 1.9, "median_lifetime_ps": 13, "percent_of_heat_capacity_that_carries_half_the_heat": 1.7}, "heat_carriers_along_the_worst_direction": {"median_speed_km_per_s": 1.3, "median_lifetime_ps": 17, "percent_of_heat_capacity_that_carries_half_the_heat": 0.92}, "frequency_below_which_heat_is_carried_cm-1": {"50%": 67, "90%": 156}, "percent_of_heat_by_frequency_cm-1": {"0 to 25": 6, "25 to 50": 24, "50 to 75": 30, "75 to 100": 18, "100 to 125": 6, "125 to 150": 4, "150 to 175": 2, "175 to 200": 3, "200 to 225": 3, "over 225": 3}, "percent_of_heat_by_branch": {"1": 19, "2": 24, "3": 38, "4": 2, "5": 2, "6": 3, "7 to 27": 12}, "modes_that_carry_the_most_heat": [{"branch": 3, "at": "q = (1/11, 0, 0)", "equivalent_wavevectors": 6, "frequency_cm-1": 35, "speed_km_per_s": 5.2, "lifetime_ps": 76, "percent_of_heat": 7.8}, {"branch": 1, "at": "q = (1/11, 0, 1/9)", "equivalent_wavevectors": 12, "frequency_cm-1": 21, "speed_km_per_s": 2.2, "lifetime_ps": 84, "percent_of_heat": 2.9}, {"branch": 3, "at": "q = (1/11, 0, 1/9)", "equivalent_wavevectors": 12, "frequency_cm-1": 43, "speed_km_per_s": 4.5, "lifetime_ps": 19, "percent_of_heat": 2.7}, {"branch": 3, "at": "q = (1/11, 1/11, 0)", "equivalent_wavevectors": 6, "frequency_cm-1": 60, "speed_km_per_s": 5.0, "lifetime_ps": 30, "percent_of_heat": 2.2}, {"branch": 3, "at": "q = (2/11, 0, 1/9)", "equivalent_wavevectors": 12, "frequency_cm-1": 71, "speed_km_per_s": 4.5, "lifetime_ps": 18, "percent_of_heat": 2.0}, {"branch": 3, "at": "q = (2/11, 0, 0)", "equivalent_wavevectors": 6, "frequency_cm-1": 69, "speed_km_per_s": 4.9, "lifetime_ps": 26, "percent_of_heat": 1.8}, {"branch": 2, "at": "q = (1/11, 0, 1/9)", "equivalent_wavevectors": 12, "frequency_cm-1": 23, "speed_km_per_s": 2.5, "lifetime_ps": 32, "percent_of_heat": 1.4}, {"branch": 3, "at": "q = (1/11, 1/11, 1/9)", "equivalent_wavevectors": 6, "frequency_cm-1": 67, "speed_km_per_s": 4.7, "lifetime_ps": 20, "percent_of_heat": 1.3}], "heat_capacity_weighted_anharmonic_linewidth_percent_of_frequency": 0.93, "cubic_forces_at_classical_thermal_displacements_percent_of_harmonic": 15, "four_phonon_percent_of_heat_carrying_phonons_scattering": 6, "tunnelling_percent_of_conductivity": 1}, "structure": {"cell": {"a": 5.242, "c": 5.329}, "sites": [["Sr", "1a", 0, 0, 0], ["Pt", "1d", "1/3", "2/3", 0.5], ["Ir", "1f", "2/3", "1/3", 0.5], ["O", "6l", 0.3734, 0.0083, 0.6988]], "relaxed_in": "r²SCAN", "starting_structure": "a calculated one from the Alexandria database"}, "ground_state": {"method": "r²SCAN", "program": "dft", "energy_above_hull_meV_per_atom": 0, "magnetic_order": "antiferromagnetic"}, "notes_on_the_results": {"notes": ["The conductivity would be 6% higher without four-phonon scattering, and unchanged in the relaxation-time approximation.", "Our own correction for the longest sound waves, which phono3py's mesh samples poorly, gives 8% of the conductivity.", "By the fitted force constants, the lowest optical mode at Γ is 124 cm⁻¹, moving the atoms mostly perpendicular to c, with 84% of its kinetic energy on Sr; and the lowest mode of the waves that double the cell, at L, is 48 cm⁻¹, moving the atoms mostly perpendicular to c, with 31% of its kinetic energy on Ir, 28% on Pt, 25% on Sr and 16% on O. A mode can be low because its atoms are heavy, so these shares needn't show which atom is held most loosely.", "A separate calculation of its harmonic spectrum, by frozen waves, found no imaginary mode at its own wavevectors.", "The remaining notes are on the crystal's structure and ground state.", "Without a U, the gap in r²SCAN of a compound with moments on an open d shell can be several times too narrow."]}, "run_times": {"this_property": ["Drawing of randomly displaced supercells: 2 s on 4 vCPUs (AMD EPYC).", "r²SCAN single point, 82 runs (spin-polarised): from 16 s (54 atoms, 2×2×2 k-mesh) to 75 s (90 atoms, 2×2×2 k-mesh) on 16 vCPUs, summing to 51 min.", "PBEsol+U single point, 10 runs (18 atoms, spin-polarised): from 8 s (32 k-points, light settings) to 27 s (192 k-points) on 4 vCPUs (AMD EPYC), summing to 2.7 min.", "PBEsol+U search for the lowest filling of the orbitals, 2 runs (18 atoms, 12 k-points, spin-polarised, light settings): 5 to 6 s each on 4 vCPUs (AMD EPYC).", "PBEsol+U relaxation (18 atoms, 75 k-points, spin-polarised, 5 steps): 10 s on 16 vCPUs (AMD EPYC).", "PBEsol+U single point with band energies, 2 runs (18 atoms, 196 k-points, spin-polarised): 17 s (bands at 28 k-points) and 25 s (bands at 70 k-points) on 16 vCPUs (AMD EPYC).", "PBEsol+U DFPT permittivity and Born charges with their ground state (18 atoms, 196 k-points, further k-points of its own for the field's response, spin-polarised): 87 s on 16 vCPUs (AMD EPYC).", "phono3py and FourPhonon, phonon Boltzmann transport with three-phonon scattering and randomly sampled four-phonon processes, after a fit of force constants to given forces (9 atoms, 1,089 three-phonon q-points): 3.6 min on 16 vCPUs (AMD EPYC).", "Together these used 15 vCPU-hours."]}}